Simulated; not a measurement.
{"property": "XPS core-level shifts at a defect", "host": "α-Al₂O₃", "formula": "Al2O3", "space_group": "R-3c", "defect": "Zn on a site of Al next to an interstitial H", "symbol": "Zn_Al–H_i(0)", "charge": 0, "series": ["Core-level shifts of Zn in α-Al₂O₃", "Core-level shifts of the host's atoms around a guest on a site of Al next to an interstitial H in α-Al₂O₃"], "method": "Every value is calculated by DFT, and not measured, in the plane-wave PAW program VASP 6.6.1. The cell has 190 sites, on a lattice from r²SCAN in our DFT code, with one mean-value k-point, a cutoff of 410 eV, a finer grid for the density than usual and the PAW files Al_GW, H, O and Zn. The start is the lowest state of this charge in an earlier search of many sites, shapes and spins, in r²SCAN and HSE06. Its relaxation is in the meta-GGA r²SCAN, as a closed shell. That state's bonds, charges and core levels are used to choose at most three atoms, within 5.5 Å of the defect. On that structure, r²SCAN, the screened hybrid HSE06 and the GGA PBEsol give each one's binding energy as the difference of two total energies (ΔSCF), without and with a whole core hole. Its electron leaves the cell, the valence electrons relax, and the atoms and the other core electrons are held. The hole has no spin, and there is no spin–orbit coupling. Such an energy holds a constant of the PAW file, so only its shift is given, from a reference in the same supercell. Our own code aligns each cell with the perfect one by its far atoms' core levels, and takes out the potential of a charged defect's images, as Kumagai and Oba's point charges (Phys. Rev. B 89, 195205) in the crystal's calculated static permittivity. Bader charges are from critic2, with the smooth valence density summed in the whole density's basins, so they can differ from all-electron ones. The warm-ups start from neutral atoms' density, which in a charged cell draws a harmless warning from VASP's mixer (BRMIX).", "definitions": "A positive shift is to a higher binding energy. It's that between two peaks of one sample, with one Fermi level, in the limit of few defects. A defect that moves the Fermi level also moves all the peaks together, which isn't counted. A charged defect's own potential is counted, with no screening by free carriers or by a nearby defect of the other sign. The initial-state part is from the Kohn–Sham core level in the ground state, and the screening part is the rest, which is negative where the electrons screen the hole better than at the reference. The final state is the one that an SCF with a closed shell reached, and there are no satellites, widths or intensities. Few atoms lie beside a dilute defect, so a shift doesn't show that its peak could be seen. A small v is a vacancy.", "lab_check": "This method missed its lab check, whose mark was a mean miss of 25%. On 36 shifts of a host's atom with one or two known bonds changed, r²SCAN's mean miss was 0.63 eV, or 56% of the measured shifts' mean size (59% in HSE06 and 52% in PBEsol). Of the 34 that were measured at 0.3 eV or more, it gave 33 the right sign and 1 almost no shift, but it gave the smaller shift of Si–H in silicon the wrong sign. All are lines of O, C, Si, Ge or As, so no metal's line was checked, and none was measured at a lone defect in a bulk crystal. They are of the same bond at a surface, at an interface or in a film, where its strain, screening and charge differ. Our shift was too large in 13 of the 14 where our defect was charged (mostly O–H), and too small in 15 of the 22 where it was neutral. On 6 shifts between two forms of a guest, mostly in heavily doped or implanted samples, r²SCAN's mean miss was 2.55 eV (89%), with every sign right. Most of that miss is from two shifts in SiO₂ between forms of opposite charge, which it made about 2.5 times too large.", "known_error": "In our tests in r²SCAN, a cell about twice as large moved 35 shifts at 16 charged defects by a mean 0.02 eV (1.5% of their mean size) and at most 0.08, and 12 shifts at 6 neutral ones by a mean 0.04 eV (6%) and at most 0.15, at a deep defect in silicon. A cutoff of 600 eV with harder PAW files for the light elements moved 20 shifts by a mean 0.01 eV (0.7%). Like atoms' core levels in the perfect cells differ by up to 0.04 eV, and mostly by under 0.01, so a shift of under 0.1 eV means little. Searching 61 defects again, with three times the random moves, found a lower state at 7 of their 183 stable charges (4%).", "notes": ["H has no core level."], "lines": [{"line": "Zn 2p", "atom": "Zn2", "which": "the defect's own Zn", "neighbours_in_r²SCAN": "6 O at 1.85 to 2.40 Å", "Bader_charge_in_r²SCAN_e": 1.33, "against": "the line of Zn_Al(-1) in the same crystal", "shift_eV": {"r²SCAN": 0.9, "HSE06": 0.89, "PBEsol": 0.87}, "agreement_between_methods": "The three methods agree on the sign. They span 0.03 eV, or 3% of their mean size.", "parts_in_r²SCAN_eV": {"initial_state": 1.02, "screening": -0.12}, "alignment_and_images_included_in_r²SCAN_eV": 0.36, "reference_sites_in_r²SCAN": [{"neighbours": "6 O at 1.94 to 2.19 Å", "Bader_charge_e": 1.35}]}, {"line": "O 1s", "atom": "O3", "which": "an O that is bonded to H, and is on or near a site of its own, 1.0 Å from the nearest part of the defect", "neighbours_in_r²SCAN": "1 H at 0.99 Å, 3 Al at 1.88 to 2.11 Å and 1 Zn at 2.40 Å", "Bader_charge_in_r²SCAN_e": -1.54, "against": "the line of O in the perfect crystal", "shift_eV": {"r²SCAN": 1.87, "HSE06": 1.89, "PBEsol": 1.7}, "agreement_between_methods": "The three methods agree on the sign. They span 0.19 eV, or 10% of their mean size.", "parts_in_r²SCAN_eV": {"initial_state": 1.71, "screening": 0.16}, "alignment_and_images_included_in_r²SCAN_eV": -0.01, "reference_sites_in_r²SCAN": [{"neighbours": "4 Al at 1.86 to 1.97 Å", "Bader_charge_e": -1.68}]}, {"line": "O 1s", "atom": "O10", "which": "of the O at and around the defect, the one with the largest negative initial-state shift, which is on or near a site of its own, 2.3 Å from the nearest part of the defect", "neighbours_in_r²SCAN": "3 Al at 1.82 to 1.88 Å and 1 Zn at 2.28 Å", "Bader_charge_in_r²SCAN_e": -1.64, "against": "the line of O in the perfect crystal", "shift_eV": {"r²SCAN": -0.49, "HSE06": -0.49, "PBEsol": -0.49}, "agreement_between_methods": "The three methods agree on the sign. They span 0.00 eV, or 0% of their mean size.", "parts_in_r²SCAN_eV": {"initial_state": -0.42, "screening": -0.07}, "alignment_and_images_included_in_r²SCAN_eV": -0.01, "reference_sites_in_r²SCAN": [{"neighbours": "4 Al at 1.86 to 1.97 Å", "Bader_charge_e": -1.68}]}], "structure_in_r²SCAN": {"shape": "One H lies between the sites, with 1 O at 0.99 Å. One Zn lies 0.35 Å from a 6-fold site of Al, with 6 O at 1.85 to 2.40 Å and 1 H at 2.00 Å. Those two atoms are 2.00 Å apart.", "largest_force_eV_per_Å": 0.03, "triplet_above_the_closed_shell_at_this_structure_and_k_point_eV": 7.11, "nearest_and_most_shifted_atoms": {"columns": "atom, x, y and z (Å from the defect's middle), Bader charge (e), and initial-state shift (eV; Al 2p, O 1s and Zn 2p) from its own site in the perfect crystal, or for one of the defect's own atoms from its reference", "rows": ["H1 0.825 -0.378 0.426 +0.64 –", "Zn2 -0.825 0.378 -0.425 +1.33 +1.02", "O3 0.929 0.229 1.206 -1.54 +1.71", "O4 0.136 -1.253 -0.922 -1.58 +0.18", "O5 -2.583 0.425 -1.004 -1.58 -0.15", "O6 0.330 1.797 -0.991 -1.58 -0.07", "Al7 1.769 -1.149 2.175 +2.52 +0.06", "O8 -1.448 1.577 1.259 -1.63 -0.33", "O9 2.427 0.413 -0.959 -1.68 +0.09", "O10 -1.426 -1.009 1.286 -1.64 -0.42", "Al11 1.733 1.744 0.313 +2.52 +0.17", "O12 0.976 -2.555 1.237 -1.68 +0.06", "Al13 1.724 -1.084 -1.830 +2.52 -0.03", "Al14 -0.699 -2.428 0.398 +2.52 -0.04", "Al15 -0.751 0.276 2.487 +2.52 +0.03", "O16 3.354 -0.983 1.230 -1.68 +0.02", "O17 2.425 -2.371 3.413 -1.68 +0.17", "O18 -4.593 1.715 -0.947 -1.68 -0.25"]}, "references": {"Zn_Al(-1)": "One Zn lies on a 6-fold site of Al, with 6 O at 1.94 to 2.19 Å."}, "primitive_cell_Å": ["-4.7596 0.0000 0.0000", "2.3798 -4.1219 0.0000", "-2.3798 1.3740 4.3321"], "supercell_matrix": [[-2, -3, -1], [0, 2, -1], [3, 0, -1]], "nearest_image_Å": 12.7}, "run_times": ["r²SCAN relaxation in VASP, with core levels and a triplet's single point, 2 runs (190 to 191 atoms): 520 to 609 s each on 16 vCPUs (AMD EPYC).", "r²SCAN relaxation of the perfect cell in VASP, with core levels (190 atoms): 185 s on 16 vCPUs (Intel Xeon).", "r²SCAN single point in VASP, and its Bader charges in critic2, 3 runs (190 to 191 atoms): 348 to 456 s each on 16 vCPUs (AMD EPYC, Intel Xeon).", "r²SCAN single points without a core hole and with each, in VASP, from a semilocal warm-up, 3 runs (190 to 191 atoms): 408 to 1,083 s each on 16 vCPUs (AMD EPYC).", "HSE06 single point without a core hole, in VASP, from a semilocal warm-up, 3 runs (190 to 191 atoms): 898 to 1,098 s each on 16 vCPUs (AMD EPYC).", "HSE06 single point with a core hole, in VASP, from a semilocal warm-up, 5 runs (190 to 191 atoms): 843 to 1,299 s each on 16 vCPUs (AMD EPYC, Intel Xeon).", "PBEsol single points without a core hole and with each, in VASP, from a semilocal warm-up, 3 runs (190 to 191 atoms): 305 to 413 s each on 16 vCPUs (AMD EPYC).", "PBEsol single point without a core hole, in VASP, from a semilocal warm-up (190 atoms): 137 s on 16 vCPUs (AMD EPYC)."]}